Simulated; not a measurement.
{"formula": "Ge3As2Se6", "space_group": "R-3m", "property": "large polarons", "method": {"name": "r²SCAN+rVV10, by Fröhlich's model and Feynman's solution of it, from the band masses, the Born charges and the vibrations at Γ, with the response to a field in r²SCAN", "program": "dft", "known_error": "In our tests on six simple semiconductors and halides, the electrons' coupling lay within 20% of the value that follows from measurements in five (listed by Devreese, arXiv:cond-mat/0004497) and was half of it in CuCl (whose measured phonon we took from memory), and holes, edges of d or f bands and compounds of Pb, Bi or Po weren't tested."}, "caution": "Some of these results are doubtful; see the notes after them.", "values": {"electron_frohlich_coupling": null, "electron_polaron_binding_meV": null, "electron_polaron_mass_m_e": null, "hole_frohlich_coupling": null, "hole_polaron_binding_meV": null, "hole_polaron_mass_m_e": null, "mean_longitudinal_polar_phonon_meV": null}, "structure": {"cell": {"a": 3.868, "c": 57.085}, "sites": [["Ge", "3a", 0, 0, 0], ["Ge", "6c", 0, 0, 0.2751], ["As", "6c", 0, 0, 0.4504], ["Se", "6c", 0, 0, 0.0863], ["Se", "6c", 0, 0, 0.1919], ["Se", "6c", 0, 0, 0.3621]], "relaxed_in": "r²SCAN+rVV10", "starting_structure": "a calculated one from the Alexandria database"}, "ground_state": {"method": "r²SCAN+rVV10", "program": "dft", "energy_above_hull_meV_per_atom": 112, "magnetic_order": "none"}, "notes_on_the_results": {"notes": ["A vibration at Γ is imaginary, at 82i cm⁻¹, so the crystal would distort. That vibration's kinetic energy is 44% Se, 30% As and 26% Ge. The model can't be solved with that vibration. ε∞, which doesn't depend on the vibrations, is 40.58.", "The remaining notes are on the crystal's structure and ground state.", "In r²SCAN+rVV10, a gap as narrow as this crystal's is often half the real one, or less."]}, "run_times": {"this_property": ["r²SCAN+rVV10 finite-difference Γ-point phonons with their ground state (11 atoms, 196 k-points): 75 s on 16 vCPUs (AMD EPYC).", "r²SCAN DFPT permittivity and Born charges with their ground state (11 atoms, 196 k-points, 392-point k-mesh for the density and further k-points of its own for the field's response): 1.8 min on 16 vCPUs (AMD EPYC).", "r²SCAN+rVV10 single point with band energies, 2 runs (11 atoms, 121 k-points, bands at 197 k-points): 19 to 21 s each on 16 vCPUs (AMD EPYC).", "r²SCAN+rVV10 single point with band energies, 6 runs (11 atoms, 121 k-points): from 8 s (bands at 1 k-point) to 13 s (bands at 12 k-points) on 4 vCPUs (AMD EPYC), summing to 60 s.", "Together these used 64 vCPU-minutes."]}}